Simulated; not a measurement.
{"formula": "CaRh2Si2", "space_group": "I4/mmm", "property": "surface energy and work function", "of": {"face": "(1 0 1)", "terminations": ["Ca, with Rh at 0.94 Å beneath it as cut", "Rh, with Si at 0.46 Å beneath it as cut"]}, "method": {"name": "r²SCAN on a slab", "program": "dft", "known_error": "In our r²SCAN tests, work functions were 0.2 eV too low on average and up to 0.7 (37 faces of 16 crystals), and five elements' mean surface energies within 21% of measurement; compounds' are untested."}, "notes": ["The surface stress is rough: in our test on one face of a metal, it went from 0.8 to 1.9 N/m with the mesh and the thickness.", "The cut breaks 18.2 Ca–Rh (3.23 Å), 18.2 Ca–Si (3.15 Å), 9.1 Rh–Rh (2.88 Å) and 9.1 Rh–Si (2.38 Å) bonds per nm², for the two new faces together.", "The slab's two sides differ, so its energy and stress are their means, and any pair of numbers is in the order of the terminations.", "The slab is bare and stoichiometric. A learned potential (PET-OMat) chose its cut and starting positions, from which r²SCAN relaxed it, with its middle held. A reconstruction may have been missed, and no other thickness was tried."], "structure": {"cell": {"a": 4.072, "c": 10.013}, "sites": [["Ca", "2a", 0, 0, 0], ["Rh", "4d", 0, 0.5, 0.25], ["Si", "4e", 0, 0, 0.3726]], "relaxed_in": "r²SCAN", "starting_structure": "a calculated one from the Materials Project", "slab": {"atoms": 20, "thickness_A": 15.1, "surface_cell": {"a": 4.07, "b": 5.78, "gamma": 110.6}}}, "values": {"mean_surface_energy_J_per_m2": 1.84, "work_function_eV": [2.52, 4.88], "mean_tensile_surface_stress_averaged_over_directions_N_per_m": 1.0, "outer_atoms_move_out_from_slab_middle_A": [{"Ca": -0.13}, {"Rh": -0.18}]}, "ground_state": {"method": "r²SCAN", "program": "dft", "energy_above_hull_meV_per_atom": 0, "magnetic_order": "none"}, "notes_on_the_results": {"notes": ["Another cut of this face gives 1.78 J/m²."]}, "run_times": {"this_property": ["The learned potential PET-OMat, first guess at the structure, which DFT may not use (5 atoms): 10 s on 4 vCPUs (Intel Xeon).", "The learned potential PET-OMat, screening and relaxations of candidate slabs, 3 runs (at most 112 atoms): from 35 s (1 face) to 94 s (13 faces) on 16 vCPUs, summing to 2.8 min.", "r²SCAN relaxation in a fixed cell, 5 runs (cell with vacuum): from 14 s (15 atoms, 81 k-points, 5 steps) to 54 s (30 atoms, 45 k-points, 4 steps) on 16 vCPUs (AMD EPYC), summing to 3.0 min.", "r²SCAN single point, 5 runs: from 29 s (5 atoms, 2,548 k-points) to 1.7 min (10 atoms, 1,274 k-points) on 4 vCPUs, summing to 4.5 min.", "r²SCAN single point, 5 runs: from 34 s (10 atoms, 1,260 k-points) to 72 s (40 atoms, 70 k-points, cell with vacuum) on 16 vCPUs (AMD EPYC), summing to 4.2 min.", "Together these used 3.0 vCPU-hours.", "These runs were for 5 cuts of its faces together."]}}